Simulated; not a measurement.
{"formula": "RbPu2Cl5", "space_group": "I4/mcm", "property": "orbital make-up of the electronic states", "method": {"name": "r²SCAN+U (U = 1 eV on Pu), with Löwdin's projections of the states", "program": "dft", "known_error": "We haven't tested it with a U on an f shell, and without a U another choice of orbitals often changes a share by 10 to 60% of itself, and typically moves a centre by 0.1 eV, or by 0.3 for an early metal's d and 0.7 for a metal's p."}, "notes": ["The DFT code projects the states on free atoms' orbitals, made orthogonal by Löwdin's method, and our own script averages over energy, so counts and shares are approximate.", "A shell's centre is the mean energy of the middle 80% of its filled states, over all its element's atoms, and its marks are the means around their 10% and 90% points. Its count includes its share of the bonds, so a formally empty shell has one too.", "Energies are from the valence-band top, and states are counted down to −12 eV, or −17 for Rb 4p, Pu 6d and Cl 3p. A shell may have gaps between its marks, so its centre is a mean and needn't be a level. Weight in a distant band can pull a mark far out, and the centre too.", "The U lowers the filled states of the shell that it acts on and raises the empty ones, so these figures depend on its size.", "In reality the 5f states of Pu are much changed by spin–orbit coupling and by correlation, which are left out, so their figures are only a rough guide.", "The shares of the highest filled and the lowest empty state are means over any states that are degenerate with them. Those within 0.3 eV can differ, since a flatter band nearby can outweigh that state.", "The rest of the states lies in shells that aren't named, such as most elements' outer s, or in no orbital, as between the atoms. Most metals' empty p shells aren't projected on, so their neighbours' counts and shares take in part of that weight.", "The d shell of Pu is wide enough to take in part of the neighbours' states, so its weight in the filled states can be too high.", "These states are calculated without spin–orbit coupling, which would split Rb 4p.", "The remaining notes are on the crystal's structure and ground state.", "In our tests, r²SCAN+U put plutonium's dihalides, Pu₂Cl₅ and Pu₂Br₅ 40 to 110 meV per atom below mixtures of the metal and the trihalide. That is doubtful, since a study of the phase diagram of Pu and PuCl₃ found no lower chloride (Los Alamos report LADC-5728).", "The ground state's two gaps alone don't show whether spin–orbit coupling has inverted the bands.", "With spin–orbit coupling a gap in r²SCAN+U is usually too narrow, unless the bands are inverted, so it needn't be nearer the real one than the gap without.", "r²SCAN+U can choose the wrong magnetic order, or give one to a crystal that really has none."], "caution": "The crystal's structure or ground state is in some doubt; see the notes after the results.", "values": {"filled_shells": {"Rb 4p": {"electrons_per_atom": 6.0, "centre_eV": -13.07, "lower_mark_eV": -13.1, "upper_mark_eV": -13.0}, "Pu 6d": {"electrons_per_atom": 1.1, "centre_eV": -5.89, "lower_mark_eV": -7.1, "upper_mark_eV": -1.9}, "Pu 5f": {"electrons_per_atom": 5.9, "centre_eV": -0.71, "lower_mark_eV": -1.4, "upper_mark_eV": -0.2}, "Cl 3p": {"electrons_per_atom": 5.4, "centre_eV": -5.77, "lower_mark_eV": -6.8, "upper_mark_eV": -5.0}}, "shares_within_0.3_eV_of_the_valence_band_top_percent": {"Pu 5f": 96, "Cl 3p": 2, "Pu 6d": 1, "the rest": 1}, "shares_within_0.3_eV_of_the_conduction_band_bottom_percent": {"Pu 6d": 64, "Pu 5f": 29, "Cl 3p": 3, "the rest": 5}, "shares_of_the_highest_filled_state_percent": {"Pu 5f": 96, "Cl 3p": 2, "Pu 6d": 1, "the rest": 1}, "shares_of_the_lowest_empty_state_percent": {"Pu 6d": 64, "Pu 5f": 31, "Cl 3p": 1, "the rest": 4}, "other_spins_edge_below_the_valence_band_top_eV": 4.76, "other_spins_edge_above_the_conduction_band_bottom_eV": 1.06, "top_and_bottom_have_opposite_spins": false}, "structure": {"cell": {"a": 8, "c": 14.118}, "sites": [["Rb", "4a", 0, 0, 0.25], ["Pu", "8h", 0.1524, 0.6524, 0], ["Cl", "4c", 0, 0, 0], ["Cl", "16l", 0.1493, 0.6493, 0.371]], "relaxed_in": "r²SCAN+U (U = 1 eV on Pu)", "starting_structure": "a calculated one from the Alexandria database"}, "ground_state": {"method": "r²SCAN+U", "program": "dft", "energy_above_hull_meV_per_atom": 0, "magnetic_order": "ferromagnetic", "kind_of_order_is_decided_in_this_method": false}, "notes_on_the_results": {"notes": ["The highest energy at which Rb 4p holds most of the states is −13.02 eV, and the next band begins 5.55 eV above that.", "The remaining notes are on the crystal's structure and ground state.", "The lowest calculated mixture of competing phases rests on the fitted energy of Pu, with which that metal's compounds can be off by 1 eV for each of its atoms. Alloys and other metal-rich compounds of Pu are left out in r²SCAN+U, and one of them might lower the mixture.", "The ground state's moments on plutonium are the spins alone, without the orbital moments that spin–orbit coupling brings. The real moments on plutonium, and their order, may be quite different, or they may vanish.", "The magnetic order is undecided, since the lowest states are too close to rank with confidence.", "The gap depends on the order: in r²SCAN+U and on the same k-points, another state, with opposed spins and no net moment, has a gap that is 0.06 eV wider.", "The electrons with a U may settle in several states, and this is the lowest that a search found in this cell."]}, "run_times": {"this_property": ["r²SCAN+U single point with density of states (16 atoms, 5×5×5 k-mesh, 8×8×8 k-mesh for the density of states, spin-polarised): 92 s on 16 vCPUs (Intel Xeon)."]}}